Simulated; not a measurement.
{"defect": "interstitial O", "place": "2.8 Å into the Si from interface 1, Si(001) under SiO₂", "stack": "SiO₂ on Si(001)", "series": ["interstitial O in a stack of SiO₂ on Si(001), by its depth at interface 1, Si(001) under SiO₂"], "model": "The clean cell has 258 atoms and is 12.2 × 12.2 Å in the plane. It repeats 18 Å of Si and 12 Å of amorphous SiO₂, with no vacuum. In the plane the Si has r²SCAN's lattice constant (a = 5.444 Å). The film is one small, fully bonded network of about 2.3 g/cm³, which stands in for the glass. The channel's atoms with one, two and three bonds to O number 2, 6 and 2 at interface 1, and 4, 5 and 2 at interface 2. The cell is one of 48 networks that were annealed by switching bonds under a model of springs, with six H atoms on chosen sorts of site. The learned potential PET-MAD relaxed the lowest, and r²SCAN chose among eight for a low energy, a clean gap, a small field in the channel and a usual density. The cell was aged until 47 anneals and pushes with PET-MAD proposed nothing that r²SCAN put 0.01 eV lower. r²SCAN then relaxed its atoms and its period. A real interface has many local structures, and this is only one.", "method": "Plane-wave PAW DFT in our DFT code, with waves that fade out about a cutoff of 510 eV and end at 561, the one k-point (¼, ¼, ¼) and 0.01 eV of Gaussian smearing. The meta-GGA r²SCAN and the screened hybrid HSE06 each relaxed all the atoms, at a fixed lattice. The learned potential PET-MAD, which knows no charge, relaxed 70 starts near this site and proposed 26 forms. Rough neutral single points, and then the relaxed states' orbitals, suggested which charges could be stable with the Fermi level between about -0.3 and 1.4 eV on HSE06's scale below. No charge past ±4 was tried, nor past ±2 in a cell that differs from the clean one only by an O atom or an added H. r²SCAN relaxed the likeliest forms, and some that were built by rule, with the charge +1, 0 or −2. In each charge that it held, it also relaxed any new form among the lowest two that another learned potential found from those forms and 32 or more distortions. That search had two rounds, whose starts and forms are counted together, repeats included. The second had more and other distortions, and handed up to twice as many forms to r²SCAN. HSE06 relaxed the lowest of them and further starts, with the charge +1 or 0. Each charge's lowest state was then solved again, in every functional, with a free spin and a search for lower electronic states. A charge counts only if it stays at the defect. Its periodic images are removed by this study's own solution of Komsa and Pasquarello's model, with a Gaussian charge and a fitted dipole between layers of calculated permittivity, lined up at the far atoms. As a check, HSE06 relaxed each state again in a cell of twice the area, without that search. A layer's band edges are calculated apart, in the same functional on a k-mesh, and lined up by the potential at its inner atoms. They are the bulk material's, and lack a thin layer's confinement, though a monolayer's are those of the lone sheet. A crystal's have r²SCAN's shift from spin–orbit coupling, which nothing else has, and a glass's lie in the tails of its bands. No energy has vibrations or temperature.", "known_errors": "Against 10 measured levels of dangling bonds at Si and SiC under SiO₂, HSE06 was 0.58 eV off on average (28% of the gap). That failed our check, as it did no better between like cases than predicting no change. On Si its +1/0 levels were on average 0.31 eV too low (28%), and its 0/−1 levels 0.13 eV too high (12%). On SiC those of a C adatom over a second-layer C, which may not be the measured centre, were 2.01 eV too high (62%). Against 46 measured levels of main-group defects in bulk crystals, placed in the middle of such stacks' channels, HSE06 gave a value for 43, and was 0.13 eV off on average (7% of the gap). That missed our marks, but beat predicting no change between like cases. Against 24 measured levels of transition metals placed likewise, HSE06 was 0.18 eV off on average (13% of the gap). That passed our check. Against 9 measured levels in insulators, which are less surely assigned, HSE06 gave a value for 7, and was 0.54 eV off on average (8% of the insulator's calculated gap), mostly too low. That missed our marks, but beat predicting no change between like cases. Against 36 measured valence offsets at insulators, HSE06 was 0.73 eV off on average (36% of their size), mostly too low. That missed our marks, but beat predicting no change between like cases. HSE06's isotropic hyperfine couplings were a median of 22% from 9 measured ones. That missed our marks, but beat predicting no change between like cases. This stack's HSE06 barrier for holes from Si into amorphous SiO₂, as a mean over its interfaces, is 0.74 eV (17%) under the median of 4 laboratories' measurements. This stack's HSE06 barrier for electrons from the valence edge of Si into amorphous SiO₂, as a mean over its interfaces, is 0.49 eV (12%) under the median of 2 laboratories' measurements. A 4×4 k-mesh moved r²SCAN's formation energies of seven defects by up to 0.03 eV (about 1%) in a stack on Si that is 12 Å wide, and a Si vacancy's by 0.18 eV (about 5%) in one of 11 Å. The search for forms had one round unless the method says two, and it can miss a lower one, above all in a glass. After one round, a harder search put some charge over 0.1 eV lower in r²SCAN in 18 of 70 random defects, by 0.55 eV on average (19% of those formation energies) and up to 1.3. After two, a third round did so in 8 of 50 others, by 0.47 eV on average (23% of those formation energies) and up to 1.0. A state with fewer than two unpaired electrons had our DFT code's light search for lower electronic states, and its standard one lowered none of 180 such states. In 139 defects, VASP's r²SCAN levels on the same structures differed by 0.02 eV on average (0.8% of the first layer's HSE06 gap).", "notes": ["None of the other charges that were tried gave HSE06 a deep level in that range. This cell can't show a shallow level."], "conventions": "Edges, levels and orbitals count from each functional's own valence edge of Si, where that layer comes nearest to the defect. A formation energy has the Fermi level there, and exchanges atoms with O₂ molecules. Atoms keep their numbers in the clean stack. The near atoms' places count from the defect's centre, with z across the layers. Each is at its periodic image nearest that, so a bond may cross the cell's edge. An IAO charge is an atom's charge in our DFT code's intrinsic atomic orbitals.", "band_edges_eV": {"HSE06": {"Si": {"valence": 0.0, "conduction": 1.13}, "amorphous SiO₂": {"valence": -3.61, "conduction": 3.87}}, "HISS": {"Si": {"valence": 0.0, "conduction": 1.41}, "amorphous SiO₂": {"valence": -4.1, "conduction": 4.44}}, "TASK": {"Si": {"valence": 0.0, "conduction": 1.0}, "amorphous SiO₂": {"valence": -3.4, "conduction": 5.1}}, "r²SCAN": {"Si": {"valence": 0.0, "conduction": 0.76}, "amorphous SiO₂": {"valence": -3.02, "conduction": 3.34}}, "G₀W₀ from HSE06, in the bulk crystal, on HSE06's scale, with no like correction to the defect's levels": {"known_error": "G₀W₀'s edges aren't shown to be better than the hybrids'. It has no vertex terms or vibrations, its gap of Si is 1.41 eV, or 26% over the 1.12 measured at room temperature, and a start from r²SCAN made seven crystals' gaps 6 to 15% narrower.", "Si": {"valence": -0.55, "conduction": 0.86}}}, "lowest held charges as the Fermi level rises through the gap of Si": {"HSE06": ["0"], "HISS": ["0"], "TASK": ["0"], "r²SCAN": ["0"]}, "charge_states": [{"charge": "0", "formation_energy_eV": {"HSE06": -2.96, "HISS": -3.23, "r²SCAN": -3.13}, "in_HSE06": {"net_spin_moment_mu_B": 0, "atoms": [{"atom": "O259", "bonds_angstrom": {"Si102": 1.621, "Si114": 1.626}, "bond_angles_degrees": [165.3], "iao_charge": -0.91}, {"atom": "Si102", "bonds_angstrom": {"O259": 1.621, "Si111": 2.323, "Si91": 2.335, "Si94": 2.34}, "bond_angles_degrees": [101.4, 101.9, 110.6, 112.7, 114.6, 114.9], "iao_charge": 0.58, "iao_charge_in_the_clean_stack": 0.01}, {"atom": "Si114", "bonds_angstrom": {"O259": 1.626, "Si121": 2.324, "Si104": 2.328, "Si125": 2.376}, "bond_angles_degrees": [98.0, 98.9, 107.0, 112.2, 116.8, 119.6], "iao_charge": 0.5, "iao_charge_in_the_clean_stack": -0.07}], "new_bonds_angstrom": {"Si102–O259": 1.62, "Si114–O259": 1.63}, "broken_bonds_angstrom": {"Si102–Si114": 3.22}, "largest_move_of_a_host_atom_angstrom": {"within 5 Å": 0.53, "beyond": 0.18}, "included_correction_for_periodic_images_eV": 0.0, "near_atoms_angstrom": {"O259": [0.0, 0.0, 0.0], "Si102": [-0.61, 1.08, -1.05], "Si114": [0.42, -1.35, 0.8], "Si121": [-1.58, -1.7, 1.93], "Si125": [2.23, -0.48, 2.06], "O189": [-1.78, -0.19, 2.52], "Si111": [-1.28, 2.79, 0.37], "Si94": [1.26, 1.56, -2.36], "Si104": [0.82, -2.99, -0.81], "Si91": [-2.36, 0.27, -2.37], "Si115": [3.69, 0.26, 0.37], "Si105": [3.08, 2.07, -0.96], "Si122": [0.56, 3.42, 1.66], "O183": [0.8, 2.4, 2.93], "Si95": [2.53, -2.24, -2.25], "Si85": [1.88, -0.37, -3.59], "Si119": [-3.51, -2.14, 0.53]}}, "change of HSE06's formation energy in a cell of twice the area, eV": 0.0, "higher_forms_without_the_electronic_search": {"r²SCAN": [{"eV_higher": 0.08, "net_spin_moment_mu_B": 0, "new_bonds_angstrom": {"Si102–O259": 1.63, "Si111–O259": 1.63}, "broken_bonds_angstrom": {"Si102–Si111": 3.13}}, {"eV_higher": 0.26, "net_spin_moment_mu_B": 0, "new_bonds_angstrom": {"Si94–O259": 1.63, "Si102–O259": 1.63}, "broken_bonds_angstrom": {"Si94–Si102": 3.16}}, {"eV_higher": 0.91, "net_spin_moment_mu_B": 0, "new_bonds_angstrom": {"Si102–O259": 1.65, "Si114–O189": 1.62, "Si114–O259": 1.62, "Si121–Si158": 2.33}, "broken_bonds_angstrom": {"Si102–Si114": 3.08, "Si114–Si121": 3.08, "Si158–O189": 3.14}}]}}], "to_add_to_HSE06's_formation_energies_eV": {"with O from amorphous SiO₂ that is in equilibrium with the element Si": 4.29}, "charges_tried_and_not_held": {"HSE06": {"+1": "a hole lay in the stack's own filled states, wholly or in part"}, "r²SCAN": {"+1": "a hole lay in the stack's own filled states, wholly or in part"}}, "agreement_of_the_functionals": {"formation_energies_of_one_sign": "1 of 1"}, "run_times": ["r²SCAN relaxation in our DFT code (258 atoms): 66 s on 16 vCPUs (AMD EPYC).", "search of the defect's forms with the learned potential PET-MAD, 2 runs (259 atoms): 259 to 488 s each on 16 vCPUs (AMD EPYC, Intel Xeon).", "r²SCAN single point with a search for lower states in our DFT code (258 atoms): 119 s on 16 vCPUs (AMD EPYC).", "r²SCAN rough single points on the proposed forms in our DFT code, 8 runs (259 atoms): 33 to 140 s each on 16 vCPUs (AMD EPYC 9755, Intel Xeon 6975P-C).", "r²SCAN relaxation in our DFT code, 11 runs (258 to 259 atoms): 11 to 15 s each on one H100.", "relaxations with a learned potential, and not DFT, 2 runs (259 atoms): 8 to 12 s each on one shared H100.", "r²SCAN single point with a search for lower states in our DFT code (259 atoms): 12 s on one H100.", "HSE06 relaxation in our DFT code, 4 runs (258 to 517 atoms): 15 to 43 s each on one H100.", "HSE06 single point with a search for lower states in our DFT code (258 atoms): 34 s on one H200.", "HSE06 single point with a search for lower states in our DFT code (259 atoms): 35 s on one H100.", "HISS single point with a search for lower states in our DFT code (259 atoms): 49 s on one H100.", "HISS single point with a search for lower states in our DFT code (258 atoms): 60 s on one H200.", "TASK single point with a search for lower states in our DFT code (259 atoms): 12 s on one H100.", "TASK single point with a search for lower states in our DFT code (258 atoms): 103 s on 16 vCPUs (AMD EPYC).", "HSE06 relaxation in our DFT code (516 atoms): 35 s on one H200."]}